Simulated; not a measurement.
{"formula": "Al4VO7", "space_group": "Cmcm", "property": "phonon spectrum", "method": {"name": "harmonic phonons by finite displacements in r²SCAN+U", "program": "The DFT code for the forces and phonopy 4.13 for the interpolation, with our own scripts for the force constants and sums", "known_error": "In our tests of r²SCAN on magnetic insulators, mostly with a U, the highest optical frequency at Γ, without any longitudinal shift, was typically 1% from the measured one and at worst 35% (17 crystals), and the entropy, which lacks the spins' part, up to 22% too low (4)."}, "notes": ["The force constants are from frozen waves at 6 distinct wavevectors, on a superlattice that is at least 11 Å across.", "The LO–TO splitting is from Born charges and ε∞ found by perturbation theory with PBEsol+U, on the crystal as relaxed in PBEsol+U, with a U of 2.4 eV on V, so the longitudinal modes and the highest frequency are less sure than the rest.", "The optical frequencies at Γ are without the shift of the longitudinal modes.", "The sums over the modes are given whether or not the crystal survives to each temperature, and leave out anharmonicity, thermal expansion and the spins' part.", "An instability between the calculated wavevectors could be missed, as could a weak one to a uniform strain.", "The Debye temperature is that of a Debye spectrum with the same mean frequency, and can lie far from the usual one, which rests on the sound waves.", "The dispersion's lines are in the reciprocal axes of the conventional cell, and run from Γ up to the wave that doubles the primitive cell. A point with * is interpolated, which is least sure for the lowest branches, and can make a real mode imaginary. At ζ = 0 the longitudinal modes have their shift for that direction.", "Wavevectors q are in the reciprocal axes of the conventional cell.", "The remaining notes are on the crystal's structure and ground state.", "In our tests on oxides, the gap in r²SCAN with a U missed measured ones by 0.5 eV on average, and was about as often too wide as too narrow.", "r²SCAN+U can choose the wrong magnetic order, or give one to a crystal that really has none."], "caution": "The crystal's structure or ground state is in some doubt; see the notes after the results.", "values": {"has_imaginary_modes": false, "highest_frequency_cm-1": 956, "optical_frequencies_at_gamma_cm-1": [83, 110, 124, 171, 177, 178, 178, 214, 217, 224, 225, 225, 226, 235, 237, 241, 273, 278, 279, 280, 288, 294, 301, 313, 326, 338, 342, 359, 370, 371, 380, 400, 409, 419, 436, 438, 463, 490, 505, 558, 594, 606, 610, 635, 643, 652, 663, 690, 697, 703, 707, 709, 711, 735, 743, 746, 750, 760, 763, 807, 821, 825, 827, 827, 834, 840, 854, 865, 873], "highest_longitudinal_frequency_at_gamma_cm-1": 956, "frequencies_at_zone_boundary_cm-1": {"q = (1/2, 1/2, 0)": [89, 100, 103, 105, 129, 132, 140, 160, 165, 175, 186, 197, 210, 211, 218, 221, 227, 243, 256, 257, 274, 288, 296, 297, 306, 307, 314, 324, 337, 355, 355, 372, 376, 377, 390, 407, 415, 433, 465, 465, 493, 517, 582, 584, 611, 616, 632, 654, 665, 670, 670, 672, 707, 707, 723, 727, 729, 730, 732, 749, 767, 809, 809, 813, 820, 824, 830, 831, 843, 848, 908, 939], "q = (1, 0, 0)": [91, 100, 121, 121, 127, 135, 145, 165, 172, 183, 191, 199, 201, 209, 220, 220, 225, 247, 250, 264, 267, 282, 295, 299, 300, 304, 316, 324, 336, 342, 372, 375, 381, 381, 383, 397, 400, 429, 435, 476, 520, 539, 541, 603, 621, 629, 644, 648, 654, 667, 670, 676, 707, 710, 711, 724, 730, 730, 741, 743, 775, 809, 811, 820, 826, 829, 832, 836, 845, 867, 881, 933], "q = (0, 0, 1/2)": [108, 108, 109, 109, 147, 147, 194, 194, 196, 196, 206, 206, 209, 209, 216, 216, 239, 239, 261, 261, 288, 288, 312, 312, 313, 313, 326, 326, 329, 329, 373, 373, 378, 378, 405, 405, 443, 443, 461, 461, 484, 484, 501, 501, 601, 601, 643, 643, 667, 667, 671, 671, 731, 731, 733, 733, 744, 744, 752, 752, 791, 791, 811, 811, 835, 835, 846, 846, 852, 852, 884, 884], "q = (1, 0, 1/2)": [115, 115, 119, 119, 160, 160, 166, 166, 182, 182, 183, 183, 215, 215, 236, 236, 242, 242, 266, 266, 282, 282, 311, 311, 313, 313, 347, 347, 350, 350, 359, 359, 367, 367, 395, 395, 429, 429, 458, 458, 484, 484, 531, 531, 593, 593, 630, 630, 652, 652, 695, 695, 727, 727, 729, 729, 748, 748, 752, 752, 794, 794, 811, 811, 821, 821, 847, 847, 873, 873, 875, 875], "q = (1/2, 1/2, 1/2)": [125, 125, 133, 133, 152, 152, 160, 160, 175, 175, 194, 194, 200, 200, 214, 214, 253, 253, 275, 275, 293, 293, 301, 301, 306, 306, 329, 329, 339, 339, 357, 357, 402, 402, 410, 410, 429, 429, 465, 465, 478, 478, 511, 511, 619, 619, 632, 632, 646, 646, 691, 691, 714, 714, 739, 739, 747, 747, 752, 752, 767, 767, 810, 810, 832, 832, 840, 840, 868, 868, 894, 894]}, "dispersion_cm-1": {"(ζ, 0, 0)": {"ζ = 0": [0, 0, 0, 83, 110, 124, 171, 177, 178, 178, 214, 217, 224, 225, 225, 226, 237, 237, 241, 273, 278, 280, 287, 288, 294, 301, 327, 338, 342, 346, 359, 370, 371, 380, 400, 409, 419, 436, 438, 467, 490, 505, 558, 606, 610, 631, 635, 643, 652, 663, 690, 697, 703, 707, 709, 711, 735, 743, 746, 750, 763, 807, 821, 821, 825, 827, 834, 840, 854, 857, 865, 919], "ζ = 1/2*": [52, 59, 112, 113, 114, 129, 161, 162, 170, 182, 187, 194, 211, 218, 219, 225, 244, 257, 257, 263, 265, 280, 291, 294, 297, 300, 330, 335, 339, 347, 360, 363, 371, 391, 397, 401, 408, 428, 435, 475, 505, 522, 551, 606, 614, 631, 637, 649, 650, 666, 682, 690, 705, 707, 709, 711, 732, 743, 743, 744, 768, 808, 821, 824, 825, 827, 833, 837, 838, 861, 878, 926], "ζ = 1": [91, 100, 121, 121, 127, 135, 145, 165, 172, 183, 191, 199, 201, 209, 220, 220, 225, 247, 250, 264, 267, 282, 295, 299, 300, 304, 316, 324, 336, 342, 372, 375, 381, 381, 383, 397, 400, 429, 435, 476, 520, 539, 541, 603, 621, 629, 644, 648, 654, 667, 670, 676, 707, 710, 711, 724, 730, 730, 741, 743, 775, 809, 811, 820, 826, 829, 832, 836, 845, 867, 881, 933]}, "(0, ζ, 0)": {"ζ = 0": [0, 0, 0, 83, 110, 124, 171, 177, 178, 178, 214, 217, 224, 225, 225, 235, 236, 237, 241, 273, 279, 279, 280, 287, 294, 301, 313, 327, 338, 342, 359, 371, 380, 391, 400, 409, 420, 436, 442, 463, 490, 505, 581, 594, 606, 610, 635, 643, 652, 663, 697, 703, 703, 707, 709, 711, 735, 746, 750, 751, 760, 778, 807, 821, 825, 827, 827, 834, 840, 865, 873, 956], "ζ = 1/2*": [84, 85, 112, 118, 129, 131, 145, 153, 156, 157, 190, 202, 215, 216, 216, 235, 239, 240, 251, 259, 268, 278, 291, 299, 309, 311, 322, 331, 336, 339, 344, 373, 376, 381, 392, 410, 419, 428, 461, 467, 491, 523, 578, 591, 611, 616, 631, 650, 659, 665, 671, 682, 707, 707, 723, 728, 730, 731, 739, 751, 753, 809, 811, 813, 820, 825, 829, 829, 831, 872, 894, 944], "ζ = 1": [91, 100, 121, 121, 127, 135, 145, 165, 172, 183, 191, 199, 201, 209, 220, 220, 225, 247, 250, 264, 267, 282, 295, 299, 300, 304, 316, 324, 336, 342, 372, 375, 381, 381, 383, 397, 400, 429, 435, 476, 520, 539, 541, 603, 621, 629, 644, 648, 654, 667, 670, 676, 707, 710, 711, 724, 730, 730, 741, 743, 775, 809, 811, 820, 826, 829, 832, 836, 845, 867, 881, 933]}, "(0, 0, ζ)": {"ζ = 0": [0, 0, 0, 83, 110, 124, 171, 177, 178, 181, 214, 217, 225, 225, 226, 235, 237, 241, 250, 273, 278, 279, 280, 287, 294, 306, 313, 327, 338, 342, 370, 371, 376, 380, 400, 409, 419, 436, 438, 463, 490, 505, 558, 594, 606, 610, 635, 643, 663, 676, 690, 697, 703, 709, 711, 735, 743, 746, 750, 760, 763, 789, 807, 821, 827, 827, 834, 840, 854, 865, 873, 898], "ζ = 1/4*": [56, 62, 102, 118, 130, 155, 157, 160, 188, 196, 201, 215, 217, 218, 223, 236, 237, 248, 270, 271, 273, 277, 292, 293, 299, 315, 323, 331, 335, 345, 353, 358, 374, 392, 402, 414, 416, 441, 457, 459, 477, 505, 530, 561, 595, 610, 633, 658, 660, 665, 667, 691, 717, 719, 724, 738, 741, 750, 751, 755, 780, 790, 808, 816, 831, 832, 840, 840, 858, 861, 866, 896], "ζ = 1/2": [108, 108, 109, 109, 147, 147, 194, 194, 196, 196, 206, 206, 209, 209, 216, 216, 239, 239, 261, 261, 288, 288, 312, 312, 313, 313, 326, 326, 329, 329, 373, 373, 378, 378, 405, 405, 443, 443, 461, 461, 484, 484, 501, 501, 601, 601, 643, 643, 667, 667, 671, 671, 731, 731, 733, 733, 744, 744, 752, 752, 791, 791, 811, 811, 835, 835, 846, 846, 852, 852, 884, 884]}}, "density_of_states": {"bin_width_cm-1": 50, "percent_of_modes": [0, 2, 6, 8, 8, 8, 9, 7, 5, 4, 3, 1, 6, 5, 10, 4, 10, 4, 1, 0]}, "mean_frequency_cm-1": 472, "mean_frequency_by_element_cm-1": {"Al": 479, "V": 226, "O": 504}, "debye_temperature_of_the_mean_frequency_K": 906, "widest_gap_cm-1": 0, "zero_point_energy_meV_per_atom": 87.8, "vibrational_free_energy_meV_per_atom": {"50 K": 88, "100 K": 87, "200 K": 81, "298 K": 70, "600 K": 3, "1000 K": -138}, "vibrational_entropy_J_per_K_mol_atoms": {"50 K": 0.5, "100 K": 2.7, "200 K": 8.5, "298 K": 14.1, "600 K": 27.8, "1000 K": 39.5}, "isochoric_heat_capacity_J_per_K_mol_atoms": {"50 K": 1.4, "100 K": 5.3, "200 K": 11.9, "298 K": 16.3, "600 K": 22.0, "1000 K": 23.8}, "isochoric_specific_heat_at_298_K_J_per_g_K": 0.724, "mean_on_site_force_constant_N_per_m": {"Al": 456, "V": 182, "O": 298}, "rms_displacement_along_one_axis_at_298_K_Å": {"Al": 0.068, "V": 0.071, "O": 0.083}, "rms_displacement_along_one_axis_at_0_K_Å": {"Al": 0.044, "V": 0.042, "O": 0.055}, "rms_displacement_by_axis_at_298_K_Å": {"Al": {"a": 0.066, "b": 0.073, "c": 0.065}, "V": {"a": 0.072, "b": 0.073, "c": 0.069}, "O": {"a": 0.082, "b": 0.087, "c": 0.078}}}, "structure": {"cell": {"a": 12.802, "b": 7.168, "c": 5.991}, "sites": [["Al", "8e", 0.1948, 0, 0], ["Al", "8g", 0.1126, 0.3424, 0.25], ["V", "4c", 0, 0.771, 0.25], ["O", "4c", 0, 0.4787, 0.25], ["O", "8g", 0.2294, 0.4812, 0.25], ["O", "16h", 0.1168, 0.199, 0.0134]], "relaxed_in": "r²SCAN+U (U = 1 eV on V)", "starting_structure": "a calculated one from the Alexandria database"}, "ground_state": {"method": "r²SCAN+U", "program": "dft", "energy_above_hull_meV_per_atom": 103, "magnetic_order": "antiferromagnetic"}, "notes_on_the_results": {"notes": ["The zone's boundary is listed only where a wave doubles the cell. The softest mode there has 52% of its kinetic energy on O, 29% on Al and 18% on V, and moves the atoms mostly along c. O moves furthest.", "The spectrum has no gap wider than 6 cm⁻¹.", "The forces are those of its calculated antiferromagnetic order at 0 K.", "The remaining notes are on the crystal's structure and ground state.", "The lowest calculated mixture of competing phases rests on the fitted energy of V, with which that metal's compounds are usually off by 0.1 eV for each of its atoms, and seldom by over 0.3. Alloys and other metal-rich compounds of V are left out in r²SCAN+U, and one of them might lower the mixture."]}, "run_times": {"this_property": ["r²SCAN+U single point, 93 runs (spin-polarised): from 24 s (24 atoms, 128 k-points) to 2.3 min (48 atoms, 64 k-points) on 16 vCPUs (AMD EPYC), summing to 2.1 h.", "PBEsol+U single point (24 atoms, 36 k-points, spin-polarised): 20 s on 4 vCPUs (AMD EPYC).", "PBEsol+U single point (24 atoms, 160 k-points, spin-polarised): 21 s on 16 vCPUs (AMD EPYC).", "PBEsol+U relaxation (24 atoms, 36 k-points, spin-polarised, 6 steps): 17 s on 16 vCPUs (AMD EPYC).", "PBEsol+U single point with band energies, 2 runs (24 atoms, 160 k-points, spin-polarised): 21 s (bands at 8 k-points) and 28 s (bands at 58 k-points) on 16 vCPUs (AMD EPYC).", "PBEsol+U DFPT permittivity and Born charges with their ground state (24 atoms, 96 k-points, 384-point k-mesh for the field's response in a reduced basis, spin-polarised): 6.2 min on 16 vCPUs (AMD EPYC).", "phonopy, phonon spectrum and thermal properties from given force constants (24 atoms): 18 s on 4 vCPUs (Intel Xeon).", "phonopy, phonon density of states from given force constants (24 atoms): 7 s on 4 vCPUs (Intel Xeon).", "phonopy, phonon dispersion from given force constants (24 atoms): 2 s on 4 vCPUs (Intel Xeon).", "Together these used 36 vCPU-hours."]}}